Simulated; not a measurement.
{"formula": "Ag2TiO3", "space_group": "C2/c", "property": "quasiparticle band gap", "method": {"name": "G₀W₀ from r²SCAN with the DFT code's correction for the incomplete basis, without phonons or spin–orbit coupling, but for the values that name the coupling", "program": "The DFT code, with the basis correction from", "known_error": "In our tests on 28 compounds of Ti, V or Cr, G₀W₀ from r²SCAN with the basis correction and the self-energy's diagonal alone missed 9 measured band gaps by 0.3 eV on average (by 6% in the median) and by 0.9 at worst, and was too wide in 7 and too narrow in 2. It lay from 0.27 eV below to 2.61 eV above the 19 measured optical gaps, which excitons can lower, and differed from them by 32% in the median. Spin–orbit coupling was included in 24 of those tests."}, "notes": ["For the gap with spin–orbit coupling, each band edge is moved as the coupling moves it in r²SCAN.", "Excitons absorb light below this gap: by some tens of meV in a covalent semiconductor, by up to several tenths of an eV in an oxide, and by 1 to 4 eV where molecular ions or separate groups, such as NO₂⁻ or VO₄³⁻, hold them.", "Coordinates of k are in the reciprocal axes of the conventional cell."], "caution": "Some of these results are doubtful; see the notes after them.", "structure": {"cell": {"a": 17.148, "b": 7.708, "c": 5.001, "beta": 104.95}, "sites": [["Ag", "8f", 0.0945, 0.0939, 0.0846], ["Ag", "8f", 0.2498, 0.3721, 0.2346], ["Ti", "8f", 0.0767, 0.3785, 0.6191], ["O", "4e", 0, 0.4265, 0.25], ["O", "4e", 0, 0.7653, 0.25], ["O", "8f", 0.134, 0.1945, 0.5372], ["O", "8f", 0.1352, 0.4314, 0.9892]], "relaxed_in": "r²SCAN", "starting_structure": "a measured one from the Crystallography Open Database"}, "values": {"band_gap_eV": 2.83, "gap_type": "indirect, but nearly direct", "valence_top_at": "zone-boundary point k = (1, 0, 0)", "conduction_bottom_at": "Γ", "least_direct_gap_eV": 2.87, "least_direct_gap_at": "Γ", "numerical_error_eV": 0.25, "quasiparticle_weight_at_valence_top": 0.74, "quasiparticle_weight_at_conduction_bottom": 0.77, "gap_between_the_same_states_in_r²SCAN_eV": 1.72, "gap_between_the_same_states_with_bare_exchange_eV": 9.9, "band_gap_with_spin_orbit_eV": 2.81, "least_direct_gap_with_spin_orbit_eV": 2.84}, "ground_state": {"method": "r²SCAN", "program": "dft", "energy_above_hull_meV_per_atom": 9, "band_gap_eV": 1.66, "magnetic_order": "none"}, "notes_on_the_results": {"notes": ["Other k-points, in another valley or along a flat band, lie so near an edge in energy that whether the gap is direct is too close to tell. Taken at face value, the valence band is 0.01 eV lower at a point near k = (1, 0.33, 0) than at the zone-boundary point k = (1, 0, 0).", "In r²SCAN the valence-band top is at a point near k = (1, 0.33, 0), where G₀W₀'s band is too near its own top to tell which is higher.", "In r²SCAN, G₀W₀'s two edge states lie 0.05 eV farther apart than r²SCAN's own band edges.", "On 16 k-points, with the screening and the empty bands cut off at 100 eV, G₀W₀'s gap is an unconverged 2.53 eV between the final edge states. Extrapolating the mesh, from 9 and 16 points, changes that by −0.01 eV. The DFT code's own correction for the incomplete basis, taken from two further runs on that finer mesh, one without it and one with it and with the program's own choice of bands and screening cutoff, changes it by +0.31 eV. The numerical error is about ±0.25 eV, mostly from the basis. The basis's share of that error isn't measured for this crystal, but is taken as 40% of the correction, and at least 0.25 eV.", "The compact d levels of Ag and Ti converge very slowly with the basis in GW, so where they form a band edge, the gap rests on the DFT code's correction for that basis, and may be off by a few tenths of an eV. Its accuracy isn't established for Ti, where the error may be larger.", "As is usual, this G₀W₀ takes only the self-energy's diagonal, and linearises the quasiparticle equation. The weights Z are from the runs without the basis correction.", "The DFT code gives the quasiparticle levels and their correction for the basis, and our own scripts extrapolate them in k-points and interpolate them onto a denser mesh of k-points."]}, "run_times": {"this_property": ["G₀W₀@r²SCAN quasiparticle energies with their ground state (24 atoms, 9 k-points, 861 bands, 100 eV screening cutoff): 39 s on 4 vCPUs (AMD EPYC).", "G₀W₀@r²SCAN quasiparticle energies with their ground state (24 atoms, 16 k-points, 861 bands, 100 eV screening cutoff): 30 s on 16 vCPUs (Intel Xeon).", "r²SCAN single point with band energies, 2 runs (24 atoms, 32 k-points): 11 s (bands at 5 k-points) and 15 s (bands at 2 k-points) on 4 vCPUs.", "G₀W₀@r²SCAN quasiparticle energies without the basis correction, with their ground state (24 atoms, 16 k-points, 861 bands, 100 eV screening cutoff): 1.9 min on 4 vCPUs (Intel Xeon).", "G₀W₀@r²SCAN quasiparticle energies with the basis correction, with their ground state (24 atoms, 16 k-points, 584 bands, 101 eV screening cutoff): 1.9 min on 4 vCPUs (Intel Xeon).", "r²SCAN+SOC single point with band energies (24 atoms, 32 k-points, with a search for the band edges over many further k-points): 37 s on 16 vCPUs (AMD EPYC).", "Together these used 37 vCPU-minutes."]}}